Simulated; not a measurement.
{"property": "core-level binding energies and their shifts (XPS)", "surface": "amorphous SiO₂ with 4.1 OH per nm²", "species": "BuSH (butanethiol), adsorbed whole. No atom of it is within bonding distance of the surface. It accepts 2 hydrogen bonds.", "structure_from": "r²SCAN+rVV10 in our DFT code relaxed it, after a search with a learned potential. It's the lowest structure found in which the adsorbate stays whole, and its reactions, which may lead lower, weren't searched for. In that functional it lies at -0.94 eV from the clean slab and the free adsorbate.", "series": ["Core levels after adsorption of H2S and the thiols, RSH, on amorphous SiO₂ with 4.1 OH per nm², changing the group R", "Core levels after adsorption of butyl compounds, BuX, on amorphous SiO₂ with 4.1 OH per nm², changing the head group X", "Core levels after adsorption of BuSH on hydroxylated SiO₂, changing its form and face", "Core levels after adsorption of BuSH on the metals, nitrides and oxides that meet in selective deposition, changing the surface", "Core levels after adsorption of BuSH on amorphous SiO₂, changing how the surface is ended"], "slab": "The slab was cut from a glass that the learned potential PET-MAD-S 1.6 quenched from the melt, and that r²SCAN+rVV10 relaxed to zero stress. Its lower part is held, and the cut bonds there are capped with H or OH. That potential chose which silanols to condense, and annealed the top, and r²SCAN+rVV10 then chose among several forms. Here its cell has 60 O, 29 Si, 22 H, 4 C and S in all, on 1.45 nm², which makes 0.69 of the added species per nm². This is one patch of 1.5 nm² of one glass, whose sites differ from each other and from other patches'. It has strained small rings, and hollows about 5 Å deep. The clean face is metastable, as a rearranged form of a slab of 101 atoms lies about 1.6 eV lower in r²SCAN+rVV10.", "definition": "A binding energy is the energy that takes one electron out of that atom's core shell, with the other electrons relaxed and the nuclei held, as in the main line of an X-ray photoelectron spectrum (XPS). It counts from the clean face's vacuum level, with the substrate's own lines held where they are on the clean face, as spectra are aligned in practice. A measured spectrum counts from the sample's Fermi level, and so lies several eV lower, so it's the distances between the lines here, the substrate's included, that compare with one. A shift is this line less the other, so that a positive one is a higher binding energy. Its initial-state part is the change in the depth of the shell's Kohn–Sham level without a hole, and its final-state part is the rest, which is negative where the hole is better screened. Satellites, multiplets and vibrations are left out.", "method": "Plane-wave PAW DFT in VASP 6.6.1, in r²SCAN, HSE06 and PBEsol, all on that one structure, with a cutoff of 450 eV, real-space projectors, Gaussian smearing of 0.05 eV, the Γ point, and the Coulomb kernel cut off across the vacuum. The PAW files are O, Si_GW, H, C and S_GW. Each energy is the difference of two self-consistent total energies, with and without the hole (ΔSCF). The hole is spherical and has no spin, and the rest of the core is frozen. The runs have no spin. The electron leaves the slab. Our own classical correction turns the thin slab, with a hole in every cell, into a thick solid with one hole. It treats the hole as a charge in a layered dielectric (after Komsa and Pasquarello, Phys. Rev. Lett. 110, 095505, 2013), whose permittivity is the slab's own answer to a field in r²SCAN. With a hole the bands' fillings are held, with few or no empty bands, so VASP's warnings of too few bands and of their order are expected. The energy is minimised until a step gains under 3 meV, or for at most 16 steps (twice, if those still gain over 30), in PBEsol from the ground state's orbitals, and then in each other functional from the last one's. That aims at the state which grows out of the ground state, though where the hole pulls an empty level down, electrons can drift into it. Charges are Bader's, from critic2, and count the hole's own. They're only a rough guide to a shift, since a hole makes its atom's basin swell, and the border between two atoms of one element moves easily. So a species' gain of Bader electrons overstates what the hole draws from the slab, most of all where its atom is bonded to the surface. A bond here is a distance within about 0.4 Å of the sum of two covalent radii.", "scale": "The calculation gives only differences, so each functional is made to match one measured line of each element, which no shift depends on: S 2p3/2 at 170.2 eV in H2S gas (as given by Jolly, 1980); C 1s at 290.84 eV in CH4 gas (as given by Wang and Chong, 2025); O 1s at 539.9 eV in H2O gas (as given by Ozaki et al., 2016); Si 2p3/2 at 107.1 eV in SiH4 gas (our estimate from the 107.3 eV that Ozaki et al., 2016 give for Si 2p, which we take for the doublet's centre).", "known_errors": "Our lab check was on OH, water and small molecules on oxides, half of them on TiO₂. r²SCAN missed 14 measured shifts between two lines of one element in one sample by 0.30 eV on average, or 11% of their mean size (HSE06 by 0.31 eV and PBEsol by 0.29 eV), and by 1.1 at most, and had the right sign in 14 of the 14 of 0.2 eV or more. It missed 4 distances between lines of unlike elements by 0.34 eV on average, or 0.16% (HSE06 by 0.26 eV and PBEsol by 0.53 eV), and by 0.5 at most. That met our own marks. It had no case like this one, with such a species on this sort of substrate, so these values' errors may be larger. On the molecules by which we chose the PAW files, r²SCAN's shifts differed on average from those of all-electron PySCF, whose whole core relaxes, by 0.29 eV for S (6%; 6 molecules; 0.05 eV in the final-state part alone), 0.05 eV for C (1%; 10 molecules; 0.03 eV in the final-state part alone), 0.03 eV for O (2%; 8 molecules; 0.05 eV in the final-state part alone) and 0.18 eV for Si (7%; 6 molecules; 0.11 eV in the final-state part alone). In tests on a few insulators and semiconductors, a line moved by 0.03 eV on average and 0.16 at most with the holes twice as far apart, at the same coverage (21 holes, in PBEsol); by 0.03 eV on average and 0.10 at most with a thicker slab (9 holes, in PBEsol); by 0.01 eV on average and 0.08 at most with a finer k-mesh (15 holes, in PBEsol); by 0.03 eV on average and 0.13 at most with a cutoff of 600 eV and exact projectors (9 holes, in r²SCAN). Between our thin slabs of one compound, the distance of the substrate's own lines from each other varies by up to about 0.4 eV (0.7 in SrTiO₃). No shift of a surface species from a free molecule was checked against measurements, and such a one also has the error of the face's vacuum level. The lines are for this coverage, and include the field of the species in the other cells. In three PBEsol tests outside metals, a quarter of the coverage moved a line by 0.14 to 0.37 eV, or 14 to 27% of the species' change to the vacuum level. A line also depends on its structure: bonds 0.02 Å shorter moved one molecule's Hf 4f by 0.22 eV.", "substrate": {"about": "Its own lines are of a hole on one atom near the clean slab's middle, which is only 5 Å under its outermost atoms, moved by their initial-state shifts to the mean of that element's atoms there.", "binding_energy_eV": {"Si 2p3/2": {"r²SCAN": 108.86, "HSE06": 108.91, "PBEsol": 108.59}, "O 1s": {"r²SCAN": 538.2, "HSE06": 538.17, "PBEsol": 538.16}}, "standard_deviation_of_those_atoms'_levels_in_r²SCAN_eV": {"Si": 0.18, "O": 0.16}, "electronic_permittivity_in_the_slab's_middle_in_r²SCAN": 2.3, "change_of_the_vacuum_level_from_the_clean_face's_in_r²SCAN_eV": -0.16}, "lines": [{"line": "S 2p3/2", "atom": "S1", "which_is": "S in BuSH (which has no bond to the surface), bonded to H and C", "atoms_like_it_with_itself": 1, "bond_lengths_ang": {"H": [1.34], "C": [1.82]}, "hydrogen_bonds": ["accepted from O, 2.37 Å from the H", "accepted from O, 2.18 Å from the H"], "height_over_the_clean_face's_outermost_heavy_atom_ang": 0.9, "binding_energy_eV": {"r²SCAN": 169.57, "HSE06": 169.59, "PBEsol": 169.58}, "shifts": [{"from": "free BuSH's S bonded to H and C", "eV": {"r²SCAN": 0.52, "HSE06": 0.53, "PBEsol": 0.5}, "initial-state_part_in_r²SCAN_eV": 1.35, "final-state_part_in_r²SCAN_eV": -0.83}], "in_r²SCAN": {"bader_charge_without_and_with_the_hole_e": [-0.04, -0.05], "species'_gain_of_bader_electrons_with_the_hole": 0.11, "correction_for_the_hole's_images_already_included_eV": 2.42}}, {"line": "C 1s", "atom": "C2", "which_is": "C in BuSH (which has no bond to the surface), bonded to 2 H, C and S", "atoms_like_it_with_itself": 1, "bond_lengths_ang": {"H": [1.09, 1.09], "C": [1.52], "S": [1.82]}, "height_over_the_clean_face's_outermost_heavy_atom_ang": -0.2, "binding_energy_eV": {"r²SCAN": 291.31, "HSE06": 291.33, "PBEsol": 291.29}, "shifts": [{"from": "free BuSH's C bonded to 2 H, C and S", "eV": {"r²SCAN": 0.02, "HSE06": 0.03, "PBEsol": -0.04}, "initial-state_part_in_r²SCAN_eV": 0.75, "final-state_part_in_r²SCAN_eV": -0.73}], "in_r²SCAN": {"bader_charge_without_and_with_the_hole_e": [-0.07, -1.08], "species'_gain_of_bader_electrons_with_the_hole": 0.08, "correction_for_the_hole's_images_already_included_eV": 2.35}}, {"line": "C 1s", "atom": "C3", "which_is": "C in BuSH (which has no bond to the surface), bonded to 3 H and C", "atoms_like_it_with_itself": 1, "bond_lengths_ang": {"H": [1.09, 1.09, 1.09], "C": [1.52]}, "height_over_the_clean_face's_outermost_heavy_atom_ang": -1.6, "binding_energy_eV": {"r²SCAN": 289.52, "HSE06": 289.52, "PBEsol": 289.48}, "shifts": [{"from": "free BuSH's C bonded to 3 H and C", "eV": {"r²SCAN": -1.12, "HSE06": -1.12, "PBEsol": -1.19}, "initial-state_part_in_r²SCAN_eV": -0.17, "final-state_part_in_r²SCAN_eV": -0.95}], "in_r²SCAN": {"bader_charge_without_and_with_the_hole_e": [0.02, -1.1], "species'_gain_of_bader_electrons_with_the_hole": 0.06, "correction_for_the_hole's_images_already_included_eV": 2.2}}, {"line": "C 1s", "atom": "C4", "which_is": "C in BuSH (which has no bond to the surface), bonded to 2 H and 2 C", "atoms_like_it_with_itself": 1, "bond_lengths_ang": {"H": [1.09, 1.09], "C": [1.52, 1.52]}, "height_over_the_clean_face's_outermost_heavy_atom_ang": -1.3, "binding_energy_eV": {"r²SCAN": 289.86, "HSE06": 289.88, "PBEsol": 289.86}, "shifts": [{"from": "free BuSH's C bonded to 2 H and 2 C (the one at 290.70 eV in r²SCAN, 1.52 and 1.53 Å from its heavy neighbours)", "eV": {"r²SCAN": -0.83, "HSE06": -0.84, "PBEsol": -0.9}, "initial-state_part_in_r²SCAN_eV": 0.03, "final-state_part_in_r²SCAN_eV": -0.86}], "in_r²SCAN": {"bader_charge_without_and_with_the_hole_e": [0.04, -1.07], "species'_gain_of_bader_electrons_with_the_hole": 0.07, "correction_for_the_hole's_images_already_included_eV": 2.23}}, {"line": "C 1s", "atom": "C5", "which_is": "C in BuSH (which has no bond to the surface), bonded to 2 H and 2 C", "atoms_like_it_with_itself": 1, "bond_lengths_ang": {"H": [1.1, 1.1], "C": [1.52, 1.52]}, "height_over_the_clean_face's_outermost_heavy_atom_ang": -0.4, "binding_energy_eV": {"r²SCAN": 290.36, "HSE06": 290.37, "PBEsol": 290.35}, "shifts": [{"from": "free BuSH's C bonded to 2 H and 2 C (the one at 290.65 eV in r²SCAN, 1.52 and 1.53 Å from its heavy neighbours)", "eV": {"r²SCAN": -0.29, "HSE06": -0.3, "PBEsol": -0.35}, "initial-state_part_in_r²SCAN_eV": 0.47, "final-state_part_in_r²SCAN_eV": -0.76}], "in_r²SCAN": {"bader_charge_without_and_with_the_hole_e": [0.14, -1.04], "species'_gain_of_bader_electrons_with_the_hole": 0.07, "correction_for_the_hole's_images_already_included_eV": 2.3}}], "agreement_of_the_functionals": {"shifts_whose_sign_they_agree_on": 4, "shifts_whose_sign_they_disagree_on": 0, "other_shifts_within_0.1_eV_of_zero_in_one_or_more": 1, "their_mean_span": "0.06 eV, or 11% of the shifts' mean size"}, "structure": {"about": "In Å, with z along the outward normal. The atoms with lines are numbered, and the rest of the species and the slab's nearest atoms follow.", "cell_ang": [[12.048, 0.0, 0.0], [-0.184, 12.041, 0.0], [0.0, 0.0, 23.0]], "atoms": ["S1 0.00 0.00 0.00", "C2 1.41 -0.29 -1.12", "C3 4.23 1.95 -2.52", "C4 3.43 0.68 -2.28", "C5 2.26 0.94 -1.33", "H 3.61 2.74 -2.95", "H 4.65 2.33 -1.59", "H 5.05 1.76 -3.21", "H 4.07 -0.09 -1.85", "H 3.05 0.29 -3.22", "H 2.65 1.29 -0.37", "H 1.64 1.75 -1.72", "H 1.99 -1.13 -0.73", "H 0.94 -0.62 -2.05", "H 0.69 0.35 1.10", "H -0.97 1.75 -0.86", "H -1.38 -1.79 -0.72", "O -5.58 -0.35 -3.61", "O -4.79 2.96 -3.95", "O -11.04 1.47 -4.47", "O -10.76 4.07 -3.40", "O -5.61 4.37 -1.78", "O -6.47 -2.36 -2.16", "O -5.40 -0.30 -0.95", "O -10.78 -1.19 -4.89", "H -5.17 0.64 -1.09", "O -8.60 3.93 -5.54", "Si -5.31 -1.24 -2.24", "O -4.39 2.07 -1.48", "O -1.42 -2.49 -1.38", "Si -4.49 3.41 -2.40", "O -1.69 2.29 -1.23", "Si -11.56 3.02 -4.36", "Si -11.43 0.21 -5.45", "O -1.99 -1.29 -3.71", "O -6.32 4.90 -4.64", "H -5.67 5.31 -2.00", "Si -7.77 5.30 -5.21", "Si -5.07 3.98 -5.16"]}, "run_times": ["the ground state of a slab in VASP, in PBEsol and then r²SCAN and then HSE06, with its answer to a field (116 atoms): 1,142 s on 16 vCPUs (AMD EPYC).", "a core hole of a slab in VASP, in PBEsol and then r²SCAN and then HSE06, 5 runs (116 atoms): 461 to 538 s each on 16 vCPUs (AMD EPYC, Intel Xeon)."]}